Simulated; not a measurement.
{"formula": "La6PdGa2", "space_group": "P-62m", "property": "orbital make-up of the electronic states", "method": {"name": "r²SCAN, with Löwdin's projections of the states", "program": "our DFT code", "known_error": "In our tests on 61 crystals, our DFT code and VASP agreed within 0.05 eV on a centre and 1 point on a share nine times in ten, but another choice of orbitals often changes a share by 10 to 60% of itself, and typically moves a centre by 0.1 eV, or by 0.3 for an early metal's d and 0.7 for a metal's p."}, "notes": ["Our DFT code projects the states on free atoms' orbitals, made orthogonal by Löwdin's method, and our own script averages over energy, so counts and shares are approximate.", "A shell's centre is the mean energy of the middle 80% of its filled states, over all its element's atoms, and its marks are the means around their 10% and 90% points. Its count includes its share of the bonds, so a formally empty shell has one too.", "Energies are from the Fermi level, and states are counted down to −12 eV, or −17 for La 5d, Ga 4s and Ga 4p. A shell may have gaps between its marks, so its centre is a mean and needn't be a level. Weight in a distant band can pull a mark far out, and the centre too.", "Densities of states are of both spins, and are converged to about 5%, except beside narrow peaks and in dips. Those at the Fermi level are averaged over about 0.1 eV, so beside a steep edge they take in its tail.", "The rest of the states lies in shells that aren't named, such as most elements' outer s, or in no orbital, as between the atoms. Most metals' empty p shells aren't projected on, so their neighbours' counts and shares take in part of that weight.", "The d shell of La is wide enough to take in part of the neighbours' states, so its weight in the filled states and at the Fermi level can be too high.", "The f shell of La is empty in the free atom, so its count is mixed in from other states, and its weight in the filled states and at the Fermi level depends much on the projection."], "structure": {"cell": {"a": 8.165, "c": 4.636}, "sites": [["La", "3f", 0.4294, 0, 0], ["La", "3g", 0.7496, 0, 0.5], ["Pd", "1a", 0, 0, 0], ["Ga", "2d", "1/3", "2/3", 0.5]], "relaxed_in": "r²SCAN", "starting_structure": "a calculated one from the Alexandria database"}, "values": {"filled_shells": {"La 5d": {"electrons_per_atom": 2.2, "centre_eV": -1.32, "lower_mark_eV": -4.2, "upper_mark_eV": -0.3}, "La 4f": {"electrons_per_atom": 0.1, "centre_eV": -1.03, "lower_mark_eV": -3.7, "upper_mark_eV": -0.2}, "Pd 4d": {"electrons_per_atom": 9.2, "centre_eV": -3.39, "lower_mark_eV": -3.6, "upper_mark_eV": -3.0}, "Ga 4s": {"electrons_per_atom": 1.2, "centre_eV": -5.76, "lower_mark_eV": -6.1, "upper_mark_eV": -5.1}, "Ga 4p": {"electrons_per_atom": 2.1, "centre_eV": -1.2, "lower_mark_eV": -2.0, "upper_mark_eV": -0.4}}, "states_at_the_fermi_level_per_eV_per_atom": 0.65, "mean_states_per_eV_per_atom_in_ranges_from_the_fermi_level": {"−1.5 to 0 eV": 0.98, "−0.3 to 0 eV": 0.81, "0 to 0.3 eV": 1.16, "0 to 1.5 eV": 1.27}, "shares_at_the_fermi_level_percent": {"La 5d": 71, "La 4f": 8, "Ga 4p": 8, "Pd 4d": 2, "the rest": 10}, "states_at_the_fermi_level_per_eV_per_atom_of_its_element": {"La 5d": 0.7, "La 4f": 0.081, "Pd 4d": 0.13, "Ga 4s": 0.01, "Ga 4p": 0.22}}, "ground_state": {"method": "r²SCAN", "program": "our DFT code", "energy_above_hull_meV_per_atom": 25, "magnetic_order": "none"}, "notes_on_the_results": {"notes": ["Within 1.5 eV of the Fermi level the density of states, per eV and atom and averaged over about 0.1 eV, is highest (1.91) at the upper end of that range. Within 1.5 eV of the Fermi level it is lowest (0.44) at −1.35 eV."]}, "run_times": {"this_property": ["Our DFT code, r²SCAN single point with density of states (9 atoms, 200 k-points, 1,400-point k-mesh for the density of states): 39 s on 16 vCPUs (AMD EPYC)."]}}